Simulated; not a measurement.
{"formula": "C", "space_group": "P6_3/mmc", "property": "the elastic constants, and the bulk, shear and Young's moduli, in a hybrid", "method": {"name": "small strains in a hybrid, starting from the crystal as relaxed in HSEsol", "program": "dft", "run_in": "HSEsol", "as_run": ["The DFT code strained the relaxed crystal in HSEsol. Its stresses are corrected for a coarse k-mesh by runs of r²SCAN. r²SCAN has next to no gap there, so that correction is rough."], "by_quantity": ["elastic constant C₁₁, elastic constant C₁₂, elastic constant C₁₃, elastic constant C₃₃, elastic constant C₄₄, elastic constant C₆₆: HSEsol; from a calculation that gave no moduli"], "in_general": "The crystal is strained slightly along each independent direction, in the hybrid that relaxed it and its own magnetic order. Each cell's atoms are relaxed on a coarse k-mesh, and r²SCAN's change of stress on a fine one corrects for that, except in a magnetic or correlated insulator, or where a strain nearly closes r²SCAN's gap. The moduli are Hill's means at 0 K. The DFT code relaxes the crystal and each strained cell's atoms, and gives the stresses. Our own scripts combine them and fit the constants."}, "caution": "Some of these results are doubtful; see the notes after them.", "structure": {"cell": {"a": 2.444, "c": 7.257}, "sites": [["C", "2b", 0, 0, 0.25], ["C", "2c", "1/3", "2/3", 0.25]], "relaxed_in": "HSEsol", "starting_structure": "a measured one from the Crystallography Open Database"}, "values": {"bulk_modulus_in_GPa": null, "shear_modulus_in_GPa": null, "Young's_modulus_in_GPa": null}, "notes_on_the_results": {"notes": ["The DFT code strained the relaxed crystal in HSEsol. Its stresses are corrected for a coarse k-mesh by runs of r²SCAN. r²SCAN has next to no gap there, so that correction is rough.", "Elastic constants in GPa (atoms relaxed under strains of about 2%, x along a and y in the plane of a and b): C₁₁ = 1039, C₁₂ = 199, C₁₃ = −0.9, C₃₃ = 9.1, C₄₄ = 1.5.", "Hill's mean would give a bulk modulus of 142 GPa and a shear modulus of 107 GPa. Those may be far off, and don't count as results, since the strain ε₄ costs too little to tell whether the crystal is mechanically stable.", "With 1,125 k-points on the coarse mesh in place of 845, it isn't clearly stable either."], "on_the_method": {"caveats": ["With 1,125 k-points on the coarse mesh in place of 845, it isn't clearly stable either."]}}, "run_times": {"this_calculation": ["r²SCAN relaxation in a fixed cell for the elastic constants, 5 runs (4 atoms, 9,000 k-points): from 2 s (1 step) to 23 s (6 steps) on 16 vCPUs (AMD EPYC), summing to 58 s.", "HSEsol relaxation in a fixed cell for the elastic constants, 4 runs (4 atoms, 845 k-points): from 9 s (1 step) to 3.2 min (5 steps) on 16 vCPUs, summing to 4.6 min.", "r²SCAN single point for the elastic constants, 10 runs (4 atoms): from 1 s (845 k-points) to 3 s (9,000 k-points) on 4 vCPUs (AMD EPYC), summing to 18 s.", "r²SCAN single point for the elastic constants, 2 runs (4 atoms, 9,000 k-points): 5 to 6 s each on 16 vCPUs (AMD EPYC).", "HSEsol single point for the elastic constants, 4 runs (4 atoms, 1,125 k-points): 17 to 56 s each on 16 vCPUs, summing to 2.3 min.", "Together these used 2.2 vCPU-hours."]}}